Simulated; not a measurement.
{"formula": "Ni2PdPt8", "space_group": "C2/m", "property": "magnetocrystalline anisotropy and orbital moments", "method": {"name": "r²SCAN with spin–orbit coupling, in the projected form, by second variation, summed by tetrahedra, without the spins' canting", "program": "dft", "known_error": "On 20 ferromagnetic metals in our tests, given their measured structures and orders, it had the measured easy direction for 16 and the anisotropy constant within a factor of two for 10, but another order can reverse its sign. r²SCAN has no unique form for spins that can tilt. On 60 random magnets with small cells, in the DFT code but with smearing, older PAW data and coarser k-meshes, the spin–orbit part in its multicollinear form, which we trust less, differed from the projected form's by a median of 21%, and had the other sign for 6."}, "notes": ["The anisotropy field is 2K/M, the magnetic hardness is √(K/μ₀M²), and the bound on the energy product is for a coercivity as large as that field.", "With so heavy an element, second variation can be a third off a self-consistent result.", "The anisotropy is for 0 K, and includes the dipolar energy. We haven't tested the orbital moments against measurements.", "An element's sites are numbered as they come in the structure.", "The remaining notes are on the crystal's structure and ground state.", "r²SCAN can give a metal moments that are too large, or that the real one lacks, and can choose the wrong order."], "values": {"anisotropy_constant_MJ_per_m3": 1.8, "anisotropy_energy_meV_per_magnetic_atom": 0.9, "easy_axis": "b", "hard_axis": "[1 0 −0.54]", "direction_is_clear_of_the_k_point_error": true, "anisotropy_field_T": 14, "magnetic_hardness_parameter": 4.7, "bound_on_the_energy_product_kJ_per_m3": 20, "spin_magnetisation_T": 0.32, "orbital_moments_μB": {"spins along b": {"Ni": 0.002, "Pd": -0.019, "Pt1": 0.081, "Pt2": 0.068, "Pt3": 0.083, "Pt4": 0.056}, "spins along [0.21 0 1]": {"Ni": 0.016, "Pd": -0.003, "Pt1": 0.062, "Pt2": 0.054, "Pt3": 0.066, "Pt4": 0.058}}}, "structure": {"cell": {"a": 13.977, "b": 3.865, "c": 6.169, "beta": 105.97}, "sites": [["Ni", "4i", 0.2724, 0, 0.3618], ["Pd", "2a", 0, 0, 0], ["Pt", "4i", 0.0981, 0, 0.4608], ["Pt", "4i", 0.1831, 0, 0.9188], ["Pt", "4i", 0.3559, 0, 0.7967], ["Pt", "4i", 0.4518, 0, 0.2731]], "relaxed_in": "r²SCAN", "starting_structure": "a calculated one from the Alexandria database"}, "ground_state": {"method": "r²SCAN", "program": "dft", "energy_above_hull_meV_per_atom": 10, "magnetic_order": "ferromagnetic"}, "notes_on_the_results": {"notes": ["Spin–orbit coupling is added to the collinear state by second variation. In r²SCAN the spin moments within atomic spheres are Ni 1.15, Pd 0.17, Pt1 0.28, Pt2 0.25, Pt3 0.33, Pt4 0.21 μB. The magnetic atoms are taken to be those of Ni.", "The easiest direction is b. Spins along [0.21 0 1] cost 0.90 meV per magnetic atom more, and along [1 0 −0.54], the hardest, 2.02. The barrier between the first two is K = 1.80 MJ/m³, to within about 0.27 from the k-points and how they are summed.", "In meV per magnetic atom, the energy along [0.21 0 1] less that along b is made of +0.63 from spin–orbit coupling in second variation with smearing, +0.27 from removing the smearing and +0.00 from the dipolar fields between the atoms (without a sample's shape). Half the change in each element's spin–orbit energy is Ni −0.21, Pd −0.07, Pt +0.65. That splits what two elements cause together equally between them, and would add up to the first part if second order were exact. Here the shares add up to +0.37, which is far from it, so they are at best a rough guide to which element causes the anisotropy.", "Orbital moments are means over a site's atoms, projected on orthogonalised (Löwdin) atomic orbitals, in second variation, and positive where parallel to the atom's spin.", "The dipolar part is summed over the spin density of the run without spin–orbit coupling. It leaves out each atom's field on itself, taking an atom to be all the points that lie nearest to it.", "In its projected form, r²SCAN sees the spin density only along the direction that is being tested, so a tilt of the spins away from that direction has no exchange field. Symmetry lets the spins cant when they lie along some of these directions. The projected form leaves out the energy of that canting, which can exceed the whole anisotropy, and reverse its sign.", "The finest k-mesh has 7,290 points. The directions' energies are summed on it by tetrahedra, which have no smearing but converge more slowly with the k-mesh. The density, the spin and orbital moments and the elements' shares have a Gaussian smearing of 0.1 eV. The PAW data and the cutoff, of 627 eV, are the defaults of the DFT code."]}, "run_times": {"this_property": ["r²SCAN single point (11 atoms, 270 k-points, spin-polarised): 46 s on 8 vCPUs (Intel Xeon).", "NumPy and SciPy, dipolar sum over the spin density: 4 s on 8 vCPUs (Intel Xeon).", "r²SCAN single point with force-theorem magnetic anisotropy, continued from the converged state, 2 runs (11 atoms, 270 k-points, spin-polarised): 5.3 min (2,160-point k-mesh for the non-self-consistent bands) and 16 min (7,290-point k-mesh for the non-self-consistent bands) on 8 vCPUs (Intel Xeon).", "Together these used 2.9 vCPU-hours."]}}